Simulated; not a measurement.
{"material": "amorphous SiO₂/largely crystalline HfO₂ with an oxide layer of 75% Zr and 25% Ga", "family": "dipole layers between amorphous silica and largely crystalline hafnia", "design": {"dopant": "Ga", "codopant": "Zr", "share": 75}, "added_cations_1e14_per_cm2": {"Ga": 1.81, "Zr": 5.44}, "method": "Learned potentials made this structure. NEP89 quenched the two films, and PET-MAD relaxed them, and then, with every mass set to 25 u, melted the middle of the stack at 5000 K, held it at 3200 K for 4.5 ps, cooled it to 1400 K in 9 ps and then to 100 K, and relaxed it. r²SCAN at 500 eV (PAW, Γ point, dipole correction) then relaxed it for up to 12 steps, towards 0.12 eV/Å. Atoms tagged 0 stayed where the potentials put them, and those tagged 2 moved as one body. The undoped stacks' and crystalline oxides' values were calculated beforehand in the DFT code, with the same PAW files. A threshold shift is the vacuum step of a blank, which is the same stack with a layer of HfO₂, less this stack's.", "check_against_measurements": "This method missed its check: for six elements, differences between mean shifts were 0.32 V off, where 0.25 was allowed and predicting no change gives 0.44. That supports a large change's direction, and not its size. The other quantities are unchecked. No measured shift was compared for Ga. No measured shift was compared for Zr.", "limits": "There is no silicon channel, gate metal or fixed charge, and the layer was put at the interface by hand. The potentials have no explicit long-range electrostatics. PET-MAD's energies favour large dipoles more than r²SCAN's do, so it probably exaggerates differences between layers. The slab's free faces can set its gap. The melt's height is fixed by an assumed volume for each oxide, which the added thickness mostly repeats.", "note": "This is one small glass. Its step scatters from glass to glass by 0.6 to 1.2 V, depending on the layer, so only the mean of many is a prediction. A state's shares are as the DFT code divides it among the atoms, and another division would give other shares.", "zero_of_the_shifts": "The blank only adds HfO₂ to HfO₂, which should shift nothing, yet its vacuum step lies 0.26 ± 0.05 V from that of the stack with no layer, for an unknown cause. So the zero of these shifts is unsure by about that much, and those from the blank were mostly more negative than the measured ones. This layer's mean shift is negative from the blank and positive from the stack with no layer, so the calculation doesn't show which way it moves a threshold.", "threshold_shift_of_all_cells_V": {"mean": -0.152, "standard_error": 0.068, "cells": 128, "mean_from_the_stack_with_no_layer": 0.113}, "r2SCAN": {"vacuum_step_hafnia_less_silica_eV": -1.597, "slab_gap_eV": 4.202, "highest_filled_state_shares": {"O": 0.95, "Si": 0.0, "Hf": 0.04, "Zr": 0.01, "Ga": 0.0}, "lowest_empty_state_shares": {"O": 0.38, "Si": 0.0, "Hf": 0.61, "Zr": 0.01, "Ga": 0.0}, "threshold_shift_V": -0.18, "largest_force_left_eV_per_angstrom": 0.092, "dopants": {"Ga": {"effective_coordination_number": 3.84, "oxygen_bond_angstrom": 1.854, "share_of_its_oxygens_on_Si": 0.38, "share_of_its_oxygens_on_Hf": 0.5}, "Zr": {"effective_coordination_number": 5.04, "oxygen_bond_angstrom": 2.052, "share_of_its_oxygens_on_Si": 0.33, "share_of_its_oxygens_on_Hf": 0.5}}, "Si_O_Si_bridges": 42, "oxygens_on_one_Si": 12, "O_O_bonds": 0}, "structure_from_the_learned_potentials": {"cell_angstrom": [10.5, 10.5, 30.0], "elements": "O O Si O Si Si Si O O O O Si O O O O O O O Si O Si O Si O Si Si O O Si O Si O O O O O Si O O Si O Si Si O O Si O O O O Si Si O O O Si O Si O O O O O O O O Si O Si Si O O O O O Hf O O Hf Hf Hf O O Hf O O O O O Hf O O Hf Hf Hf Hf O O O O O Hf O Hf O O O Hf O O O O O O O Hf Hf Hf Hf Hf O Hf Hf O O O O O O Hf O O Hf O O O Hf O O Hf O O O O O O O Zr O O O Ga O Ga Zr O O Zr O Zr O Zr O O Zr O", "tags": "10101110010010010110101010010010010000111011101000000100111001110110001011212111111121122221121212111121122121122222111111212111111121111221111111111111111111111111111", "positions_angstrom": [[3.726, 1.238, 10.26], [4.858, 1.587, 7.956], [5.114, 7.057, 9.84], [4.294, 5.002, 7.034], [10.3, 1.119, 11.029], [3.752, 2.869, 13.214], [9.699, 6.121, 11.496], [9.667, 4.363, 6.439], [8.791, 8.791, 8.582], [1.295, 0.658, 10.681], [9.619, 6.216, 8.102], [8.195, 3.984, 7.059], [4.426, 6.308, 11.094], [8.882, 0.385, 5.487], [7.023, 5.058, 6.703], [9.964, 2.66, 10.642], [2.601, 3.229, 6.223], [2.525, 2.094, 12.467], [7.396, 2.722, 11.109], [2.325, 1.642, 6.323], [10.014, 7.307, 10.426], [7.65, 1.052, 6.333], [3.256, 10.05, 12.238], [9.894, 7.629, 8.838], [5.841, 9.171, 13.214], [5.708, 5.776, 7.291], [1.197, 8.036, 6.563], [7.288, 4.265, 13.526], [0.794, 8.129, 8.16], [0.125, 5.529, 7.008], [5.961, 8.277, 10.553], [8.999, 10.402, 8.588], [2.305, 1.253, 7.927], [3.773, 4.396, 12.69], [0.942, 1.291, 5.581], [7.701, 0.554, 7.885], [5.988, 5.991, 8.879], [3.509, 1.893, 8.833], [6.329, 0.364, 11.25], [2.66, 2.414, 17.569], [4.104, 5.94, 12.616], [0.524, 9.231, 5.71], [6.524, 9.319, 11.726], [2.715, 0.844, 11.448], [1.632, 4.519, 14.271], [8.339, 3.732, 8.656], [1.342, 5.959, 13.669], [3.242, 3.494, 8.843], [4.696, 9.592, 7.399], [5.389, 7.23, 6.629], [7.774, 2.646, 6.28], [4.857, 0.524, 6.698], [4.173, 8.086, 7.307], [8.856, 4.945, 10.839], [3.883, 7.493, 8.801], [3.593, 0.827, 5.714], [8.585, 3.469, 10.263], [0.571, 5.742, 12.248], [0.161, 0.833, 14.2], [1.544, 5.079, 7.668], [6.196, 0.616, 5.8], [10.135, 0.724, 12.618], [3.63, 2.699, 14.809], [8.768, 6.735, 12.683], [0.556, 6.672, 5.942], [9.248, 0.309, 10.117], [2.788, 6.752, 13.239], [10.387, 0.167, 6.067], [2.803, 8.039, 6.446], [2.924, 4.26, 7.438], [6.541, 1.73, 12.107], [10.269, 0.291, 7.678], [5.088, 2.785, 21.249], [8.536, 1.126, 21.68], [6.103, 4.514, 22.689], [7.367, 8.274, 18.059], [1.828, 6.26, 23.666], [5.025, 6.297, 21.262], [6.202, 4.418, 18.791], [1.774, 6.092, 19.797], [9.243, 4.81, 19.698], [3.71, 0.715, 16.953], [6.374, 6.294, 16.041], [8.545, 8.01, 21.717], [9.513, 1.012, 23.444], [9.845, 8.013, 17.501], [8.724, 5.61, 17.919], [6.101, 1.014, 22.696], [8.299, 2.761, 23.79], [3.158, 8.012, 23.627], [6.991, 6.266, 22.071], [1.685, 6.719, 17.886], [2.165, 9.925, 17.8], [1.828, 9.758, 23.669], [4.044, 8.023, 21.763], [6.992, 2.763, 22.071], [2.14, 2.796, 19.576], [8.297, 6.256, 23.786], [7.599, 6.377, 20.073], [0.683, 4.262, 19.884], [0.931, 8.759, 13.059], [8.532, 0.289, 17.864], [9.515, 4.512, 23.431], [0.605, 6.835, 14.827], [6.925, 2.767, 18.168], [3.154, 1.01, 23.617], [0.077, 2.754, 22.727], [8.119, 9.154, 11.963], [6.992, 9.764, 22.074], [8.471, 4.401, 21.615], [2.548, 6.284, 21.776], [8.297, 9.758, 23.797], [0.076, 6.259, 22.73], [0.075, 9.758, 22.739], [6.101, 8.014, 22.698], [0.788, 4.507, 24.504], [4.104, 4.516, 21.768], [4.115, 1.031, 21.791], [6.466, 10.211, 18.348], [2.39, 3.857, 15.988], [3.207, 8.048, 17.697], [8.805, 2.912, 19.136], [9.514, 8.012, 23.439], [8.918, 8.04, 19.535], [3.156, 4.514, 23.616], [2.732, 8.104, 19.885], [5.457, 1.469, 17.528], [2.541, 9.826, 21.777], [9.636, 10.189, 14.84], [7.567, 2.81, 16.328], [10.302, 6.096, 16.602], [5.038, 9.746, 21.204], [0.788, 1.012, 24.513], [9.113, 0.891, 19.709], [4.607, 9.626, 17.973], [4.724, 6.958, 18.282], [3.222, 1.034, 19.887], [1.827, 2.759, 23.664], [0.787, 8.006, 24.511], [7.615, 9.638, 20.11], [1.738, 10.05, 19.795], [3.203, 4.558, 19.854], [6.881, 1.374, 19.647], [2.604, 2.766, 21.753], [10.261, 9.562, 19.856], [0.73, 4.443, 16.971], [0.632, 1.399, 19.734], [10.283, 2.288, 14.708], [8.691, 9.252, 16.427], [7.175, 1.36, 13.625], [6.801, 9.984, 16.131], [5.095, 2.275, 12.535], [4.613, 6.512, 15.453], [10.325, 6.618, 19.994], [6.007, 10.47, 14.54], [6.529, 6.27, 18.118], [3.515, 8.013, 15.642], [5.282, 6.354, 13.675], [2.68, 9.22, 13.93], [4.227, 0.068, 15.115], [7.473, 6.079, 14.244], [8.967, 5.111, 15.256], [9.482, 8.669, 13.288], [8.434, 7.902, 14.912], [1.627, 0.309, 14.632], [8.438, 3.152, 14.701], [3.672, 5.226, 16.254]]}, "structure_after_r2SCAN": {"cell_angstrom": [10.5, 10.5, 30.0], "elements": "O O Si O Si Si Si O O O O Si O O O O O O O Si O Si O Si O Si Si O O Si O Si O O O O O Si O O Si O Si Si O O Si O O O O Si Si O O O Si O Si O O O O O O O O Si O Si Si O O O O O Hf O O Hf Hf Hf O O Hf O O O O O Hf O O Hf Hf Hf Hf O O O O O Hf O Hf O O O Hf O O O O O O O Hf Hf Hf Hf Hf O Hf Hf O O O O O O Hf O O Hf O O O Hf O O Hf O O O O O O O Zr O O O Ga O Ga Zr O O Zr O Zr O Zr O O Zr O", "tags": "10101110010010010110101010010010010000111011101000000100111001110110001011212111111121122221121212111121122121122222111111212111111121111221111111111111111111111111111", "positions_angstrom": [[3.692, 1.279, 10.272], [4.858, 1.587, 7.956], [5.076, 6.996, 9.834], [4.294, 5.002, 7.034], [10.214, 1.214, 11.024], [3.608, 2.753, 13.248], [9.42, 6.102, 11.394], [9.667, 4.363, 6.439], [8.791, 8.791, 8.582], [1.191, 0.764, 10.58], [9.619, 6.216, 8.102], [8.195, 3.984, 7.059], [4.327, 6.155, 10.994], [8.882, 0.385, 5.487], [7.023, 5.058, 6.703], [9.798, 2.753, 10.705], [2.601, 3.229, 6.223], [2.405, 1.983, 12.479], [7.173, 2.698, 10.998], [2.325, 1.642, 6.323], [9.874, 7.314, 10.42], [7.65, 1.052, 6.333], [3.13, 9.961, 12.028], [9.894, 7.629, 8.838], [5.765, 9.105, 13.129], [5.708, 5.776, 7.291], [1.197, 8.036, 6.563], [7.041, 4.259, 13.374], [0.794, 8.129, 8.16], [0.125, 5.529, 7.008], [5.947, 8.17, 10.57], [8.999, 10.402, 8.588], [2.305, 1.253, 7.927], [3.686, 4.268, 12.704], [0.942, 1.291, 5.581], [7.701, 0.554, 7.885], [5.988, 5.991, 8.879], [3.509, 1.893, 8.833], [6.222, 0.301, 11.17], [2.217, 2.518, 17.353], [3.904, 5.827, 12.5], [0.524, 9.231, 5.71], [6.493, 9.273, 11.676], [2.606, 0.821, 11.364], [1.316, 4.426, 14.046], [8.339, 3.732, 8.656], [1.087, 5.87, 13.432], [3.242, 3.494, 8.843], [4.696, 9.592, 7.399], [5.389, 7.23, 6.629], [7.774, 2.646, 6.28], [4.857, 0.524, 6.698], [4.173, 8.086, 7.307], [8.492, 4.983, 10.78], [3.883, 7.493, 8.801], [3.593, 0.827, 5.714], [8.405, 3.473, 10.251], [0.29, 5.603, 12.049], [0.006, 0.851, 14.209], [1.544, 5.079, 7.668], [6.196, 0.616, 5.8], [10.1, 0.927, 12.615], [3.348, 2.625, 14.853], [8.52, 6.721, 12.594], [0.556, 6.672, 5.942], [9.188, 0.37, 10.108], [2.528, 6.606, 12.99], [10.387, 0.167, 6.067], [2.803, 8.039, 6.446], [2.924, 4.26, 7.438], [6.404, 1.675, 12.018], [10.269, 0.291, 7.678], [4.649, 2.989, 20.978], [8.088, 1.33, 21.41], [5.661, 4.718, 22.416], [7.001, 8.428, 17.835], [1.386, 6.465, 23.393], [4.598, 6.504, 20.971], [5.803, 4.588, 18.571], [1.354, 6.275, 19.522], [8.834, 4.966, 19.438], [3.298, 0.923, 16.51], [6.065, 6.309, 15.874], [8.099, 8.206, 21.459], [9.071, 1.216, 23.17], [9.521, 8.19, 17.376], [8.344, 5.796, 17.67], [5.66, 1.218, 22.423], [7.857, 2.966, 23.517], [2.716, 8.216, 23.354], [6.549, 6.471, 21.798], [1.29, 6.92, 17.612], [1.773, 10.105, 17.536], [1.386, 9.962, 23.396], [3.605, 8.23, 21.496], [6.55, 2.967, 21.798], [1.716, 2.969, 19.328], [7.855, 6.46, 23.513], [7.199, 6.554, 19.828], [0.263, 4.44, 19.633], [0.787, 8.902, 12.932], [8.16, 0.435, 17.632], [9.073, 4.717, 23.158], [0.29, 6.837, 14.483], [6.468, 2.936, 17.894], [2.712, 1.214, 23.344], [-0.365, 2.958, 22.454], [8.087, 9.188, 11.969], [6.55, 9.968, 21.801], [8.033, 4.584, 21.344], [2.116, 6.484, 21.5], [7.855, 9.962, 23.523], [-0.366, 6.464, 22.457], [-0.366, 9.962, 22.466], [5.659, 8.218, 22.424], [0.346, 4.711, 24.23], [3.664, 4.724, 21.495], [3.681, 1.231, 21.529], [6.044, 10.377, 18.055], [1.956, 3.943, 15.849], [2.818, 8.25, 17.447], [8.37, 3.086, 18.854], [9.072, 8.216, 23.166], [8.535, 8.233, 19.326], [2.714, 4.718, 23.342], [2.36, 8.292, 19.599], [5.041, 1.636, 17.193], [2.107, 10.0, 21.509], [9.472, 10.147, 14.709], [7.213, 2.907, 16.087], [9.906, 6.307, 16.368], [4.607, 9.946, 20.926], [0.346, 1.216, 24.24], [8.698, 1.082, 19.447], [4.209, 9.816, 17.577], [4.342, 7.136, 17.961], [2.796, 1.22, 19.656], [1.385, 2.963, 23.391], [0.345, 8.211, 24.238], [7.185, 9.829, 19.855], [1.33, 10.25, 19.508], [2.778, 4.744, 19.577], [6.437, 1.553, 19.356], [2.167, 2.972, 21.49], [9.854, 9.76, 19.644], [0.367, 4.671, 16.787], [0.212, 1.586, 19.462], [10.081, 2.244, 14.861], [8.363, 9.362, 16.266], [7.121, 1.334, 13.489], [6.483, 10.072, 15.934], [4.959, 2.097, 12.625], [4.305, 6.545, 15.319], [9.918, 6.784, 19.76], [5.812, 10.521, 14.311], [6.156, 6.445, 17.923], [3.195, 8.044, 15.398], [5.015, 6.37, 13.558], [2.544, 9.283, 13.782], [4.018, 0.095, 14.765], [7.192, 6.058, 14.1], [8.706, 5.108, 15.082], [9.409, 8.536, 13.278], [8.302, 7.797, 14.928], [1.482, 0.334, 14.679], [8.237, 3.156, 14.551], [3.298, 5.264, 16.028]]}, "run_times": ["melt and quench of 2 cells with the learned potential PET-MAD, 64 runs (167 atoms): 3,161 to 8,061 s each on 4 vCPUs (AMD EPYC).", "r²SCAN relaxation, 128 runs (167 atoms): 102 to 1,540 s each on 16 vCPUs (AMD EPYC, Intel Xeon).", "HSE06 single point, 4 runs (167 atoms): 429 to 644 s each on 16 vCPUs (AMD EPYC)."]}